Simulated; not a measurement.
{"formula": "K5V3Br12", "space_group": "P-62m", "property": "band gap", "method": {"name": "HSE06, without phonons or spin–orbit coupling", "program": "dft", "known_error": "In our tests HSE06 and r²SCAN disagreed on which magnets are half-metals, as on Co₂MnSi and Co₂FeSi, and we have no test of one spin's gap against measurement."}, "notes": ["HSE06 exaggerates a metal's splitting of the spins, and can make a half-metal of one that really has no such gap, or no moments.", "The calculation keeps the crystal's symmetry, so it could miss a gap that needs orbitals or charges to order, or atoms to pair.", "The remaining notes are on the crystal's structure and ground state.", "r²SCAN+U+rVV10 can choose the wrong magnetic order, or give one to a crystal that really has none."], "caution": "The crystal's structure or ground state is in some doubt; see the notes after the results.", "values": {"band_gap_eV": 0.0, "gap_of_one_spin_eV": 5.28, "sizes_of_the_largest_moments_within_atomic_spheres_μB": {"V": 2.37}}, "structure": {"cell": {"a": 13.069, "c": 4.01}, "sites": [["K", "2c", "1/3", "2/3", 0], ["K", "3f", 0.2833, 0, 0], ["V", "3g", 0.6708, 0, 0.5], ["Br", "3f", 0.5381, 0, 0], ["Br", "3f", 0.8076, 0, 0], ["Br", "6k", 0.2122, 0.442, 0.5]], "relaxed_in": "r²SCAN+U+rVV10 (U = 1 eV on V)", "starting_structure": "a guess, made by putting other elements into another crystal's structure, and relaxing or resizing it with learned potentials"}, "ground_state": {"method": "r²SCAN+U+rVV10", "program": "dft", "energy_above_hull_meV_per_atom": 8, "band_gap_eV": 0.0, "magnetic_order": "ferromagnetic", "kind_of_order_is_decided_in_this_method": false}, "notes_on_the_results": {"notes": ["It is a half-metal in HSE06: the minority spin has a gap of 5.28 eV, with the Fermi level about 1.7 eV above the gap's lower edge.", "In r²SCAN+U+rVV10 it is a half-metal too.", "The remaining notes are on the crystal's structure and ground state.", "The magnetic order is undecided, since the lowest states are too close to rank with confidence.", "The crystal comes out as a metal with its U, which suits insulators: a U favours moments, and an order of charges or orbitals that would open a gap can be missed."]}, "run_times": {"this_property": ["HSE06 single point with band energies, 2 runs (20 atoms, 28 k-points, bands at 7 k-points, spin-polarised): 2.1 to 2.3 min each on 32 vCPUs (Intel Xeon).", "PBEsol+U single point, 2 runs (20 atoms, 16 k-points, spin-polarised): 48 to 59 s each on 4 vCPUs (Intel Xeon).", "PBEsol+U search for the lowest filling of the orbitals (20 atoms, 16 k-points, spin-polarised, light settings): 13 min on 4 vCPUs (Intel Xeon).", "Together these used 3.3 vCPU-hours."]}}